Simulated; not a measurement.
{"formula": "Nb4CoRu5", "space_group": "C2/m", "property": "orbital make-up of the electronic states", "method": {"name": "r²SCAN, with Löwdin's projections of the states", "program": "our DFT code", "known_error": "In our tests on 61 crystals, our DFT code and VASP agreed within 0.05 eV on a centre and 1 point on a share nine times in ten, but another choice of orbitals often changes a share by 10 to 60% of itself, and typically moves a centre by 0.1 eV, or by 0.3 for an early metal's d and 0.7 for a metal's p."}, "notes": ["Our DFT code projects the states on free atoms' orbitals, made orthogonal by Löwdin's method, and our own script averages over energy, so counts and shares are approximate.", "A shell's centre is the mean energy of the middle 80% of its filled states, over all its element's atoms, and its marks are the means around their 10% and 90% points. Its count includes its share of the bonds, so a formally empty shell has one too.", "Energies are from the Fermi level, and states are counted down to −12 eV, or −17 for Nb 4d. A shell may have gaps between its marks, so its centre is a mean and needn't be a level. Weight in a distant band can pull a mark far out, and the centre too.", "Densities of states are of both spins, and are converged to about 5%, except beside narrow peaks and in dips. Those at the Fermi level are averaged over about 0.1 eV, so beside a steep edge they take in its tail.", "The rest of the states lies in shells that aren't named, such as most elements' outer s, or in no orbital, as between the atoms. Most metals' empty p shells aren't projected on, so their neighbours' counts and shares take in part of that weight.", "The remaining notes are on the crystal's structure and ground state.", "r²SCAN puts the magnetic metals Cr, Fe and Co too low in energy beside many of their compounds, so one that has been made can seem unstable, most of all where that element is among its competing phases.", "r²SCAN can give a metal moments that are too large, or that the real one lacks, and can choose the wrong order."], "caution": "The crystal's structure or ground state is in some doubt; see the notes after the results.", "structure": {"cell": {"a": 14.421, "b": 4.272, "c": 5.321, "beta": 112.02}, "sites": [["Nb", "4i", 0.1957, 0, 0.1266], ["Nb", "4i", 0.4189, 0, 0.6622], ["Co", "2a", 0, 0, 0], ["Ru", "2c", 0, 0, 0.5], ["Ru", "4i", 0.2017, 0, 0.6146], ["Ru", "4i", 0.3826, 0, 0.1366]], "relaxed_in": "r²SCAN", "starting_structure": "a calculated one from the Alexandria database"}, "values": {"filled_shells": {"Nb 4d": {"electrons_per_atom": 4.1, "centre_eV": -3.22, "lower_mark_eV": -5.1, "upper_mark_eV": -1.0}, "Co 3d": {"electrons_per_atom": 7.7, "centre_eV": -2.65, "lower_mark_eV": -4.4, "upper_mark_eV": -1.1}, "Ru 4d": {"electrons_per_atom": 7.3, "centre_eV": -3.02, "lower_mark_eV": -4.9, "upper_mark_eV": -1.1}}, "states_at_the_fermi_level_per_eV_per_atom": 0.42, "mean_states_per_eV_per_atom_in_ranges_from_the_fermi_level": {"−1.5 to 0 eV": 0.78, "−0.3 to 0 eV": 0.46, "0 to 0.3 eV": 0.4, "0 to 1.5 eV": 1.01}, "shares_at_the_fermi_level_percent": {"Ru 4d": 45, "Nb 4d": 31, "Co 3d": 8, "the rest": 15}, "states_at_the_fermi_level_per_eV_per_atom_of_its_element": {"Nb 4d": 0.33, "Co 3d": 0.36, "Ru 4d": 0.38}}, "ground_state": {"method": "r²SCAN", "program": "our DFT code", "energy_above_hull_meV_per_atom": 22, "magnetic_order": "ferromagnetic", "kind_of_order_is_decided_in_this_method": false}, "notes_on_the_results": {"notes": ["Within 1.5 eV of the Fermi level the density of states, per eV and atom and averaged over about 0.1 eV, is highest (1.48) at +1.45 eV. Within 1.5 eV of the Fermi level it is lowest (0.40) at +0.20 eV.", "The remaining notes are on the crystal's structure and ground state.", "The magnetic order is undecided, since the lowest states are too close to rank with confidence.", "A non-collinear magnetic order, of which none was calculated, is likely to be lower."]}, "run_times": {"this_property": ["Our DFT code, r²SCAN single point with density of states (10 atoms, 567 k-points, 3,328-point k-mesh for the density of states, spin-polarised): 2.5 min on 16 vCPUs (AMD EPYC)."]}}